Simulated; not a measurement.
{"material": "amorphous SiO₂/largely crystalline HfO₂ with an oxide layer of 75% Rb and 25% Ge", "family": "dipole layers between amorphous silica and largely crystalline hafnia", "design": {"dopant": "Rb", "codopant": "Ge", "share": 25}, "added_cations_1e14_per_cm2": {"Ge": 1.81, "Rb": 5.44}, "method": "Learned potentials made this structure. NEP89 quenched the two films, and PET-MAD relaxed them, and then, with every mass set to 25 u, melted the middle of the stack at 5000 K, held it at 3200 K for 4.5 ps, cooled it to 1400 K in 9 ps and then to 100 K, and relaxed it. r²SCAN at 500 eV (PAW, Γ point, dipole correction) then relaxed it for up to 12 steps, towards 0.12 eV/Å. Atoms tagged 0 stayed where the potentials put them, and those tagged 2 moved as one body. The undoped stacks' and crystalline oxides' values were calculated beforehand in the DFT code, with the same PAW files. A threshold shift is the vacuum step of a blank, which is the same stack with a layer of HfO₂, less this stack's.", "check_against_measurements": "This method missed its check: for six elements, differences between mean shifts were 0.32 V off, where 0.25 was allowed and predicting no change gives 0.44. That supports a large change's direction, and not its size. The other quantities are unchecked. No measured shift was compared for Ge. No measured shift was compared for Rb.", "limits": "There is no silicon channel, gate metal or fixed charge, and the layer was put at the interface by hand. The potentials have no explicit long-range electrostatics. PET-MAD's energies favour large dipoles more than r²SCAN's do, so it probably exaggerates differences between layers. The slab's free faces can set its gap. The melt's height is fixed by an assumed volume for each oxide, which the added thickness mostly repeats.", "note": "This is one small glass. Its step scatters from glass to glass by 0.6 to 1.2 V, depending on the layer, so only the mean of many is a prediction. A state's shares are as the DFT code divides it among the atoms, and another division would give other shares.", "zero_of_the_shifts": "The blank only adds HfO₂ to HfO₂, which should shift nothing, yet its vacuum step lies 0.26 ± 0.05 V from that of the stack with no layer, for an unknown cause. So the zero of these shifts is unsure by about that much, and those from the blank were mostly more negative than the measured ones.", "threshold_shift_of_all_cells_V": {"mean": -1.638, "standard_error": 0.102, "cells": 123, "mean_from_the_stack_with_no_layer": -1.373}, "r2SCAN": {"vacuum_step_hafnia_less_silica_eV": 0.19, "slab_gap_eV": 3.224, "highest_filled_state_shares": {"O": 0.94, "Si": 0.0, "Hf": 0.06, "Rb": 0.0, "Ge": 0.0}, "lowest_empty_state_shares": {"O": 0.65, "Si": 0.2, "Hf": 0.03, "Rb": 0.07, "Ge": 0.05}, "threshold_shift_V": -1.865, "largest_force_left_eV_per_angstrom": 0.102, "dopants": {"Ge": {"effective_coordination_number": 3.92, "oxygen_bond_angstrom": 1.743, "share_of_its_oxygens_on_Si": 0.5, "share_of_its_oxygens_on_Hf": 0.5}, "Rb": {"effective_coordination_number": 5.92, "oxygen_bond_angstrom": 2.938, "share_of_its_oxygens_on_Si": 0.53, "share_of_its_oxygens_on_Hf": 0.56}}, "Si_O_Si_bridges": 43, "oxygens_on_one_Si": 10, "O_O_bonds": 0}, "structure_from_the_learned_potentials": {"cell_angstrom": [10.5, 10.5, 30.0], "elements": "O O O Si O O O Si Si Si O O O O Si O O O O O O O O O O Si Si O O O Si Si O Si O O Si O O O Si Si Si O Si O O Si O O O O O O O O Si O Si O O Si Si O Si O Si Si O Si O O O Hf O O Hf O O Hf O O O Hf O O Hf Hf Hf O O Hf Hf O O O Hf Hf O O O O O O O Hf O Hf Hf Hf O O O O O O O Hf O O Hf O O Hf O Hf O O O Hf Hf O Hf O O O O O O O O Hf Hf O Rb O O O Rb Rb Rb Rb Ge O Rb Ge O O O", "tags": "100111011010110110000010100110101110001000001010011100100010110000110111221221111112122221112211212222122111121212221111221121111111212112222121111111111111111", "positions_angstrom": [[6.023, 4.979, 14.859], [8.244, 7.063, 5.458], [1.873, 1.411, 7.277], [2.478, 6.474, 11.866], [2.337, 8.645, 15.064], [2.384, 6.051, 10.347], [1.326, 9.439, 7.546], [6.224, 5.422, 10.849], [10.35, 2.975, 9.773], [7.905, 9.722, 8.754], [9.897, 5.003, 14.273], [9.821, 8.393, 6.736], [1.808, 0.701, 15.014], [10.354, 2.088, 11.197], [4.308, 3.884, 6.666], [2.582, 1.64, 11.464], [5.205, 4.184, 10.602], [9.495, 9.501, 9.083], [7.973, 9.884, 5.543], [5.726, 4.216, 5.943], [7.394, 2.097, 5.81], [3.8, 10.243, 7.772], [6.886, 1.045, 12.2], [7.485, 3.846, 7.86], [7.31, 5.701, 9.692], [7.238, 3.66, 6.247], [0.405, 1.994, 7.027], [1.357, 3.542, 10.117], [6.852, 5.191, 12.358], [1.698, 5.361, 8.013], [4.63, 7.057, 12.312], [2.68, 9.256, 8.394], [1.058, 6.356, 12.577], [3.068, 0.054, 11.31], [6.11, 2.01, 9.798], [7.784, 0.582, 7.873], [1.443, 4.853, 6.483], [3.001, 4.612, 5.972], [9.412, 1.567, 15.736], [8.394, 4.509, 5.468], [8.338, 4.94, 8.718], [3.43, 1.327, 7.667], [1.965, 6.646, 8.952], [0.536, 7.417, 9.009], [6.636, 5.976, 13.79], [4.382, 4.26, 8.27], [9.303, 4.188, 9.779], [0.031, 8.687, 8.139], [7.431, 8.528, 7.715], [2.422, 9.783, 9.977], [4.67, 0.086, 11.143], [5.606, 7.265, 13.567], [0.649, 3.451, 6.39], [0.347, 5.81, 5.679], [7.007, 9.95, 10.057], [4.195, 2.248, 6.579], [9.213, 5.822, 5.994], [9.158, 5.789, 7.621], [9.25, 6.266, 15.134], [9.852, 1.128, 6.146], [4.374, 10.312, 14.625], [1.393, 2.694, 11.53], [8.248, 0.815, 6.319], [3.086, 7.684, 8.334], [8.273, 8.459, 6.3], [10.147, 2.132, 8.422], [2.837, 10.075, 14.399], [4.914, 3.086, 9.409], [3.798, 1.894, 9.139], [6.195, 0.691, 10.838], [2.445, 10.062, 12.739], [5.481, 6.862, 10.96], [9.275, 1.025, 22.266], [5.352, 9.862, 22.967], [3.727, 5.665, 12.566], [4.078, 2.719, 24.164], [5.551, 6.182, 22.654], [0.785, 6.225, 17.284], [9.627, 7.821, 21.831], [2.9, 4.621, 20.397], [9.74, 1.517, 18.481], [9.004, 7.9, 18.514], [3.113, 9.701, 20.336], [2.971, 7.745, 23.911], [0.944, 3.215, 16.78], [1.183, 4.395, 22.471], [5.445, 2.649, 22.624], [7.905, 0.982, 23.802], [0.513, 6.392, 22.454], [10.187, 7.545, 15.241], [7.943, 9.587, 20.228], [0.775, 1.243, 16.617], [2.731, 4.398, 23.774], [3.532, 9.7, 24.359], [9.052, 3.774, 21.864], [7.166, 7.016, 21.628], [0.112, 2.593, 22.731], [9.305, 9.956, 18.788], [6.15, 8.131, 23.456], [7.0, 5.97, 24.152], [3.937, 4.302, 22.129], [6.465, 4.368, 22.247], [3.849, 3.654, 16.089], [8.865, 9.504, 23.765], [1.276, 8.34, 23.001], [2.211, 4.63, 16.863], [2.866, 2.682, 20.116], [7.263, 7.785, 19.818], [9.446, 3.104, 19.932], [8.126, 7.604, 23.326], [0.148, 9.707, 17.164], [9.274, 2.652, 24.284], [5.778, 4.855, 17.718], [1.6, 2.728, 24.336], [1.701, 6.154, 24.215], [1.255, 0.736, 22.796], [5.41, 8.2, 19.284], [1.218, 8.125, 16.62], [3.099, 5.129, 18.529], [4.83, 5.825, 20.433], [10.362, 9.832, 22.203], [4.004, 7.772, 22.253], [10.429, 4.635, 19.343], [8.104, 1.881, 17.142], [6.288, 0.039, 24.542], [6.2, 4.469, 19.627], [8.636, 5.588, 16.464], [0.492, 2.203, 20.754], [7.761, 3.157, 18.773], [3.452, 7.84, 19.888], [2.015, 0.894, 20.02], [1.961, 6.456, 20.859], [8.037, 4.296, 23.65], [6.508, 2.542, 16.059], [6.568, 0.921, 22.238], [7.8, 5.788, 19.422], [2.07, 0.888, 18.112], [6.798, 2.735, 24.132], [9.43, 6.028, 23.662], [3.954, 0.923, 22.288], [4.156, 6.01, 24.173], [9.474, 5.972, 18.211], [2.83, 1.119, 23.935], [7.69, 0.05, 17.584], [6.98, 10.037, 14.534], [2.155, 5.496, 15.006], [1.429, 3.553, 12.9], [0.281, 10.054, 20.252], [5.267, 0.617, 18.985], [4.514, 2.475, 13.538], [4.873, 7.747, 16.425], [10.307, 9.021, 12.588], [1.061, 5.047, 13.797], [2.654, 8.031, 18.065], [8.538, 2.764, 13.346], [5.528, 3.967, 16.278], [3.298, 7.909, 11.964], [7.972, 6.75, 14.215], [5.558, 2.865, 20.484]]}, "structure_after_r2SCAN": {"cell_angstrom": [10.5, 10.5, 30.0], "elements": "O O O Si O O O Si Si Si O O O O Si O O O O O O O O O O Si Si O O O Si Si O Si O O Si O O O Si Si Si O Si O O Si O O O O O O O O Si O Si O O Si Si O Si O Si Si O Si O O O Hf O O Hf O O Hf O O O Hf O O Hf Hf Hf O O Hf Hf O O O Hf Hf O O O O O O O Hf O Hf Hf Hf O O O O O O O Hf O O Hf O O Hf O Hf O O O Hf Hf O Hf O O O O O O O O Hf Hf O Rb O O O Rb Rb Rb Rb Ge O Rb Ge O O O", "tags": "100111011010110110000010100110101110001000001010011100100010110000110111221221111112122221112211212222122111121212221111221121111111212112222121111111111111111", "positions_angstrom": [[6.186, 4.62, 14.812], [8.244, 7.063, 5.458], [1.873, 1.411, 7.277], [2.491, 6.401, 11.9], [2.421, 8.407, 15.032], [2.366, 6.073, 10.358], [1.326, 9.439, 7.546], [6.278, 5.386, 10.876], [10.35, 2.972, 9.782], [7.905, 9.722, 8.754], [9.958, 4.806, 14.261], [9.821, 8.393, 6.736], [1.899, 0.448, 15.058], [10.325, 2.094, 11.199], [4.308, 3.884, 6.666], [2.52, 1.532, 11.429], [5.243, 4.168, 10.587], [9.495, 9.501, 9.083], [7.973, 9.884, 5.543], [5.726, 4.216, 5.943], [7.394, 2.097, 5.81], [3.8, 10.243, 7.772], [6.841, 1.046, 12.193], [7.485, 3.846, 7.86], [7.314, 5.709, 9.682], [7.238, 3.66, 6.247], [0.405, 1.994, 7.027], [1.372, 3.499, 10.113], [6.958, 5.097, 12.344], [1.698, 5.361, 8.013], [4.651, 6.891, 12.425], [2.68, 9.256, 8.394], [1.09, 6.257, 12.639], [3.076, -0.019, 11.315], [6.113, 1.986, 9.76], [7.784, 0.582, 7.873], [1.443, 4.853, 6.483], [3.001, 4.612, 5.972], [9.512, 1.183, 15.748], [8.394, 4.509, 5.468], [8.338, 4.94, 8.718], [3.43, 1.327, 7.667], [1.965, 6.646, 8.952], [0.536, 7.417, 9.009], [6.715, 5.755, 13.837], [4.382, 4.26, 8.27], [9.325, 4.2, 9.759], [0.031, 8.687, 8.139], [7.431, 8.528, 7.715], [2.43, 9.72, 9.984], [4.668, 0.067, 11.093], [5.624, 7.006, 13.696], [0.649, 3.451, 6.39], [0.347, 5.81, 5.679], [7.002, 9.945, 10.047], [4.195, 2.248, 6.579], [9.213, 5.822, 5.994], [9.158, 5.789, 7.621], [9.307, 6.006, 15.202], [9.852, 1.128, 6.146], [4.478, 10.085, 14.644], [1.387, 2.637, 11.523], [8.248, 0.815, 6.319], [3.086, 7.684, 8.334], [8.273, 8.459, 6.3], [10.147, 2.132, 8.422], [2.94, 9.852, 14.431], [4.924, 3.079, 9.406], [3.798, 1.894, 9.139], [6.186, 0.681, 10.819], [2.553, 9.975, 12.765], [5.53, 6.808, 11.074], [9.406, 0.65, 22.304], [5.482, 9.486, 23.004], [3.72, 5.51, 12.549], [4.208, 2.344, 24.202], [5.682, 5.807, 22.692], [0.909, 5.903, 17.357], [9.749, 7.448, 21.853], [3.009, 4.221, 20.46], [9.857, 1.151, 18.46], [9.148, 7.536, 18.563], [3.251, 9.29, 20.347], [3.102, 7.369, 23.948], [1.07, 2.909, 16.752], [1.314, 4.02, 22.509], [5.576, 2.274, 22.662], [8.036, 0.607, 23.84], [0.644, 6.016, 22.492], [10.287, 7.245, 15.346], [8.097, 9.246, 20.264], [0.884, 0.932, 16.706], [2.862, 4.023, 23.811], [3.663, 9.324, 24.397], [9.181, 3.397, 21.895], [7.29, 6.64, 21.665], [0.243, 2.218, 22.769], [9.445, 9.581, 18.814], [6.281, 7.755, 23.494], [7.13, 5.594, 24.189], [4.068, 3.927, 22.166], [6.596, 3.992, 22.285], [3.98, 3.431, 16.046], [8.996, 9.128, 23.802], [1.407, 7.964, 23.039], [2.325, 4.33, 16.884], [2.999, 2.276, 20.236], [7.437, 7.428, 19.886], [9.554, 2.719, 19.971], [8.257, 7.228, 23.363], [0.332, 9.338, 17.21], [9.404, 2.277, 24.321], [5.921, 4.556, 17.716], [1.731, 2.353, 24.374], [1.832, 5.778, 24.253], [1.386, 0.361, 22.833], [5.584, 7.831, 19.366], [1.413, 7.777, 16.66], [3.202, 4.661, 18.574], [4.916, 5.446, 20.443], [10.493, 9.457, 22.24], [4.135, 7.397, 22.29], [10.537, 4.24, 19.366], [8.201, 1.499, 17.165], [6.419, -0.336, 24.58], [6.32, 4.125, 19.634], [8.739, 5.257, 16.508], [0.597, 1.822, 20.773], [7.876, 2.792, 18.781], [3.618, 7.427, 19.937], [2.155, 0.509, 20.094], [2.086, 6.085, 20.88], [8.168, 3.92, 23.687], [6.632, 2.226, 16.062], [6.699, 0.546, 22.275], [7.938, 5.424, 19.469], [2.184, 0.581, 18.178], [6.929, 2.359, 24.17], [9.56, 5.653, 23.699], [4.085, 0.548, 22.326], [4.287, 5.635, 24.211], [9.603, 5.605, 18.256], [2.961, 0.743, 23.972], [7.798, -0.336, 17.594], [7.024, 9.907, 14.43], [2.228, 5.329, 15.064], [1.513, 3.468, 12.894], [0.409, 9.691, 20.28], [5.472, 0.242, 19.193], [4.435, 2.282, 13.568], [5.155, 7.756, 16.536], [10.454, 9.068, 13.328], [1.131, 4.932, 13.838], [2.872, 7.631, 18.056], [8.535, 2.604, 13.497], [5.669, 3.67, 16.28], [3.354, 7.799, 12.085], [8.018, 6.553, 14.326], [5.705, 2.527, 20.501]]}, "run_times": ["melt and quench of 2 cells with the learned potential PET-MAD, 64 runs (159 atoms): 2,054 to 6,371 s each on 4 vCPUs (AMD EPYC, Intel Xeon).", "r²SCAN relaxation, 125 runs (159 atoms): 105 to 773 s each on 16 vCPUs (AMD EPYC, Intel Xeon).", "HSE06 single point, 4 runs (159 atoms): 440 to 1,208 s each on 16 vCPUs (AMD EPYC, Intel Xeon)."]}